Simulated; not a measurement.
{"formula": "Ba2Ag3US6", "space_group": "C2/m", "property": "Bader charges", "method": {"name": "r²SCAN+rVV10, with Bader's analysis of the density", "program": "our DFT code", "known_error": "In our tests on over 100 crystals, our DFT code's and VASP's mean charges of an element differed by 0.01 e in the median, and by about 0.3 e at most, in perchlorates, where our DFT code's match a calculation with all the electrons."}, "notes": ["Sites are numbered by element in the order of the structure's list, and are given only where an element's atoms differ by 0.05 e or more.", "A Bader charge is not an oxidation state: in a salt it's usually smaller, and in an alloy it also counts how the atoms share the space.", "Our own script averages the atoms' charges, and gives any maximum of the density on a bond between two like atoms of a non-metal or metalloid to those atoms.", "The values leave out spin–orbit coupling.", "The remaining notes are on the crystal's structure and ground state.", "A partly filled 5f shell has several states in r²SCAN, and a calculation can end in one that is up to 0.1 eV per atom above the lowest, with another gap and another ranking of the magnetic orders.", "The ground state's moments on uranium are the spins alone, without the orbital moments that spin–orbit coupling brings. The real moments on uranium, and their order, may be quite different, or they may vanish.", "r²SCAN puts the filled 5f levels of uranium too high and the empty ones too low, so the real gap may be much wider than r²SCAN's.", "r²SCAN+rVV10 can choose the wrong magnetic order, or give one to a crystal that really has none."], "caution": "The crystal's structure or ground state is in some doubt; see the notes after the results.", "values": {"mean_charges_e": {"Ag": 0.38, "Ba": 1.48, "U": 2.14, "S": -1.04}, "charges_of_unlike_sites_e": {"Ag1": 0.45, "Ag2": 0.35}, "mean_basin_volumes_Å3": {"Ag": 20.8, "Ba": 26.4, "U": 18.0, "S": 26.0}}, "structure": {"cell": {"a": 7.425, "b": 14.074, "c": 6.024, "beta": 113.13}, "sites": [["Ag", "2a", 0, 0, 0], ["Ag", "4g", 0, 0.378, 0], ["Ba", "4h", 0, 0.1778, 0.5], ["U", "2d", 0, 0.5, 0.5], ["S", "4i", 0.2505, 0, 0.6996], ["S", "8j", 0.2229, 0.3605, 0.7812]], "relaxed_in": "r²SCAN+rVV10", "starting_structure": "a calculated one from the Alexandria database"}, "ground_state": {"method": "r²SCAN+rVV10", "program": "our DFT code", "energy_above_hull_meV_per_atom": 39, "magnetic_order": "antiferromagnetic", "kind_of_order_is_decided_in_this_method": false}, "notes_on_the_results": {"notes": ["The remaining notes are on the crystal's structure and ground state.", "The magnetic order is undecided, since the lowest states are too close to rank with confidence.", "The gap depends on the order: in r²SCAN+rVV10 and on the same k-points, another state, with a net moment of 1.0 μB per formula unit, has a gap that is 0.09 eV narrower."]}, "run_times": {"this_property": ["Our DFT code, r²SCAN+rVV10 single point with Bader charges (24 atoms, 80 k-points, spin-polarised): 3.8 min on 16 vCPUs (Intel Xeon)."]}}